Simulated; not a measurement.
{"formula": "LiPuCl6", "space_group": "P-31m", "property": "magnetic ground state among collinear orders", "method": {"name": "r²SCAN+rVV10", "program": "dft", "known_error": "On compounds of Ce, Yb and the actinides in our tests, it told rightly whether a magnet has a net moment or is an antiferromagnet in 29 of 41, and gave moments to 30 of 43 that have no magnetic order."}, "notes": ["The moments are spins alone, and a site's is that within a sphere whose radius is about 0.4 of its atom's shortest bond.", "The values with spin–orbit coupling rest on a further run, with no atom moved and the spins started along c. All the others leave it out. A small change in an actinide's spin doesn't show that the coupling matters little.", "A partly filled 5f shell has several states in r²SCAN, and a calculation can end in one that is up to 0.1 eV per atom above the lowest, with another gap and another ranking of the magnetic orders.", "The moments on plutonium are the spins alone, without the orbital moment, which opposes the spin and is usually as large or larger. The real moments on plutonium, and their order, may be quite different, or they may vanish.", "r²SCAN puts the filled 5f levels of plutonium too high and the empty ones too low, so the real gap may be much wider than r²SCAN's, as it was by 1.5 to 2 eV in our tests of three dioxides."], "caution": "Some of these results are doubtful; see the notes after them.", "structure": {"cell": {"a": 6.217, "c": 6.411}, "sites": [["Li", "1a", 0, 0, 0], ["Pu", "1b", 0, 0, 0.5], ["Cl", "6k", 0.3165, 0, 0.2555]], "relaxed_in": "r²SCAN+rVV10", "starting_structure": "a calculated one from the Alexandria database"}, "values": {"magnetic_order": "antiferromagnetic", "kind_of_order_is_decided_in_this_method": false, "net_moment_μB_per_formula_unit": 0.0, "site_moments_μB": {"Pu": [3.27, -3.27], "Cl": [0.08, -0.08]}, "with_spin_orbit": {"sizes_of_spin_moments_μB": {"Pu": 2.95}}, "without_it_on_the_same_k_points": {"sizes_of_spin_moments_μB": {"Pu": 3.27}}, "list_of_orders": [{"order": "the ground state's order (spins opposed in 2/3 of the Pu–Pu pairs at 6.22 Å and none at 6.41 Å)", "energy_meV_per_magnetic_atom": -0.8}, {"order": "spins opposed in 2/3 of the Pu–Pu pairs at 6.22 Å and all at 6.41 Å", "energy_meV_per_magnetic_atom": -0.6}, {"order": "spins opposed in none of the Pu–Pu pairs at 6.22 Å and all at 6.41 Å", "energy_meV_per_magnetic_atom": -0.3}, {"order": "parallel spins", "energy_meV_per_magnetic_atom": 0}]}, "ground_state": {"method": "r²SCAN+rVV10", "program": "dft", "energy_above_hull_meV_per_atom": 101}, "notes_on_the_results": {"notes": ["By their coarse meshes of k-points, the list's energies can be several meV off.", "The lowest orders that were compared lie within 1 meV per magnetic atom of each other, so in this method the crystal would order only below about 10 K, if at all, unless other pairs of spins couple more strongly.", "The magnetic order is undecided, since the lowest states are too close to rank with confidence. One of them has a net moment of 3.0 μB per formula unit, and the values are for another. Spins are opposed in 2/3 of the Pu–Pu pairs at 6.22 Å and in none at 6.41 Å. The spins form alternating (100) layers, 5.4 Å apart. With its spins parallel, the net moment is 3.00 μB per formula unit, which counts the spin outside the spheres too.", "This is the lowest state found from eight collinear starts. The list's distances and energies, per Pu, are from rougher runs with fewer k-points, on the structure relaxed from parallel spins. With the full k-points, and relaxed only where that promised a gain, this state lies 0.7 meV per Pu below parallel spins. Relaxing this order promised next to no gain, so its structure is the one to which the parallel start relaxed. The gap depends on the order: in r²SCAN+rVV10 and on the same k-points, another state, with a net moment of 3.0 μB per formula unit, has a gap that is 0.11 eV narrower. In the rougher runs, an opposed order at −0.6 meV per Pu has a gap in r²SCAN+rVV10 that is 0.21 eV wider than parallel spins'."]}}